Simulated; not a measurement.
{"step": "the O vacancy + H₂ → 2 H on its cations", "site": "a vacancy of O", "place": "2.2 Å into the amorphous InGaZn₄O₇ from interface 1, amorphous InGaZn₄O₇ under amorphous Al₂O₃", "stack": "amorphous Al₂O₃ on amorphous InGaZn₄O₇", "series": ["the reactions of one O vacancy (at O123, a vacancy of O) in a stack of amorphous Al₂O₃ on amorphous InGaZn₄O₇, by the reagent", "the step the O vacancy + H₂ → 2 H on its cations, at the O vacancy of amorphous InGaZn₄O₇ in a stack of amorphous Al₂O₃ on amorphous InGaZn₄O₇, by its depth at interface 1, amorphous InGaZn₄O₇ under amorphous Al₂O₃"], "model": "The clean cell has 273 atoms and is 11.0 × 11.0 Å in the plane. It repeats 14 Å of amorphous InGaZn₄O₇ and 11 Å of amorphous Al₂O₃, with no vacuum. The periodic stack has 14 Å of amorphous InGaZn₄O₇ and 11 Å of amorphous Al₂O₃, with two abrupt interfaces and no hydrogen. Both glasses were melted and quenched together, with walls to keep their cations from mixing, on the learned potential NEP89, and then annealed on the learned potential PET-MAD, while a restraint kept the layers from polarising along the normal. This one was chosen from 10 that r²SCAN relaxed, by their energies, gaps, built-in fields and odd coordinations. r²SCAN aged it by keeping whichever of 490 local disturbances lowered it, and relaxed its atoms and its period at a fixed area. The disorder of so small a cell leaves a built-in field of about 0.6 V/nm in the amorphous Al₂O₃, in r²SCAN. It is one model of many possible local structures.", "method": "Plane-wave PAW DFT in our DFT code, with waves that fade out about a cutoff of 510 eV and end at 561, the one k-point (¼, ¼, ¼) and 0.01 eV of Gaussian smearing. A model of springs sketched routes for this step, with its possible partners and the sides from which they meet. PET-MAD and another learned potential followed those, and proposed 2 routes. The meta-GGA r²SCAN took a single point at each one's top, and relaxed the ends of each, with all atoms free in a fixed lattice. It ran a climbing-image nudged elastic band of five inner images on 2 of them, and the one with about the lowest top is given, with a preference for the named bonds and for low ends. The values in the screened hybrid HSE06, the double range-separated hybrid HISS, r²SCAN+rVV10 and the GGA RPBE are single points on r²SCAN's structures. The periodic images of each stage's fitted dipole are removed by this study's own model of layered dielectrics. Every functional's start, top and end were solved with a search for lower electronic states. This is one step at one site of one model, and another mechanism can be lower. The energies have no vibrations, tunnelling or temperature.", "known_errors": "Against 10 measured activation energies of H₂'s reaction with dangling bonds and of the H's loss, with zero-point terms, HSE06 was 0.35 eV off on average (16% of their size). That missed our marks, but beat predicting no change between like cases. The others' mean misses were: HISS 0.36 eV (17%), r²SCAN 0.39 eV (18%). At the Si and Ge of a channel, its barriers counted from H₂ in the gas were on average 0.33 eV too low (21%), and its energies to free an H atom 0.48 eV too high (18%). Some of the measured barriers count from H₂ dissolved in the oxide, which could move that first error by 0.1 eV (6%) either way. Those are all in Si, SiGe, SiC or SiO₂, and no other material's, passivant's or step's energy was checked. In 162 cases drawn at random, a wider search from another seed found a top over 0.1 eV lower in r²SCAN for 11, by up to 1.05 eV (65% of its barrier). In 124 cases, VASP's r²SCAN barrier on the same structures differed by 0.01 eV on average (0.9%). A site alone was relaxed once from the clean stack's structure, with no search for lower forms. ", "notes": ["In r²SCAN the top is that of the reactants' approach, and H274–H275 breaks between later images, so no rates are given.", "The hybrids' values are single points on r²SCAN's path.", "In HSE06, HISS, r²SCAN, r²SCAN+rVV10 and RPBE the start has two electrons in the stack's own bands, or on atoms further from the site. Its energy then may depend on this thin cell, so no barrier or reaction energy uses it.", "In HSE06 and HISS the top has an electron in the stack's own bands, or on atoms further from the site. Its energy then may depend on this thin cell, so no barrier or reaction energy uses it.", "In r²SCAN, r²SCAN+rVV10 and RPBE the top has two electrons in the stack's own bands, or on atoms further from the site. Its energy then may depend on this thin cell, so no barrier or reaction energy uses it."], "conventions": "The reaction energy is the end's less the start's. Each is this route's own local minimum, with the reactants or the products side by side, and their lowest form can lie well under it. Atoms keep their numbers in the clean stack, but for added ones and the site's own H, which follow those, and z runs across the layers. Each near atom is given in one periodic image, so a bond may cross the cell's edge. An IAO charge is an atom's charge in our DFT code's intrinsic atomic orbitals.", "bonds_in_r²SCAN": {"broken": ["Zn61–O116", "H274–H275"], "formed": ["Zn28–H274", "Zn52–H275", "Zn53–H274", "Zn61–H275"]}, "eV over the neutral site alone and H₂ in the gas": {"end": {"HSE06": -0.36, "HISS": -0.75, "r²SCAN": -0.39, "r²SCAN+rVV10": -0.46, "RPBE": 0.67}}, "paths": {"r²SCAN": {"distance_along_it_angstrom": [0.0, 1.38, 2.38, 3.33, 4.4, 5.94, 6.03], "uncorrected_energy_eV": [0.0, 0.05, -0.49, -0.34, -0.36, -1.81, -1.81], "lengths_angstrom": {"Zn28–H274": [2.93, 3.38, 3.12, 2.67, 1.98, 1.66, 1.66], "Zn52–H275": [2.49, 2.46, 2.41, 2.04, 1.66, 1.6, 1.6], "Zn53–H274": [2.62, 3.07, 2.87, 2.5, 1.85, 1.59, 1.59], "Zn61–O116": [2.24, 2.26, 2.34, 2.27, 2.34, 2.62, 2.62], "Zn61–H274": [2.43, 2.2, 2.16, 2.23, 2.29, 3.06, 3.01], "Zn61–H275": [2.36, 2.36, 2.42, 2.3, 2.02, 1.67, 1.67], "H274–H275": [0.76, 0.78, 0.78, 0.78, 1.18, 2.3, 2.28]}}}, "hydrogen's_vibrations_in_r²SCAN": {"moving_atoms_with_all_others_held": ["H274", "H275"], "harmonic_modes_per_cm": {"start": [161, 314, 457, 493, 558, 4161], "top": [217, 465, 693, 716, 863, 3766], "end": [416, 654, 896, 981, 1857, 1901]}, "note": "The top's unstable mode needs atoms that are held here, so it isn't among these, and the top's zero-point term keeps a mode too many.", "zero_point_energy_to_add_eV": {"barrier": {"H": 0.036, "D": 0.025}, "reverse_barrier": {"H": 0.001, "D": 0.001}, "reaction_energy": {"H": 0.035, "D": 0.025}}}, "electrons_in_HSE06": {"gap of amorphous InGaZn₄O₇, eV": 2.47, "start": {"iao_charges": {"H274": -0.05, "H275": 0.04, "Zn52": 1.5, "Zn53": 1.45, "Zn61": 1.51, "Zn28": 1.42}}, "top": {"iao_charges": {"H274": -0.14, "H275": 0.1, "Zn52": 1.48, "Zn53": 1.32, "Zn61": 1.5, "Zn28": 1.35}, "hirshfeld_spins": {"Zn53": 0.11, "Zn28": 0.07, "In18": -0.03}}, "end": {"iao_charges": {"H274": -0.61, "H275": -0.58, "Zn52": 1.45, "Zn53": 1.45, "Zn61": 1.48, "Zn28": 1.43}, "localised orbitals over the valence edge of amorphous InGaZn₄O₇": [{"eV": 0.04, "spin": "both", "filling": 1.0, "largest_shares": {"O103": 0.1, "H274": 0.09, "Zn54": 0.06, "O138": 0.06}}]}}, "ends_in_r²SCAN": {"start": [{"atom": "H274", "bonds_angstrom": {"H275": 0.756}}, {"atom": "H275", "bonds_angstrom": {"H274": 0.756}}, {"atom": "Zn52", "bonds_angstrom": {"O118": 1.865, "O215": 1.912, "O259": 1.924}, "bond_angles_degrees": [105.4, 110.9, 143.4]}, {"atom": "Zn53", "bonds_angstrom": {"O143": 1.903, "O119": 1.946, "O78": 1.965}, "bond_angles_degrees": [112.4, 115.9, 121.2]}, {"atom": "Zn61", "bonds_angstrom": {"O122": 1.881, "O239": 1.954, "O245": 1.988, "O116": 2.236}, "bond_angles_degrees": [78.9, 80.9, 107.7, 116.3, 121.1, 122.5]}, {"atom": "Zn28", "bonds_angstrom": {"O122": 1.849, "O103": 1.866, "O219": 1.953}, "bond_angles_degrees": [92.2, 121.2, 145.4]}], "end": [{"atom": "H274", "bonds_angstrom": {"Zn53": 1.592, "Zn28": 1.658}, "bond_angles_degrees": [139.5]}, {"atom": "H275", "bonds_angstrom": {"Zn52": 1.595, "Zn61": 1.668}, "bond_angles_degrees": [130.9]}, {"atom": "Zn52", "bonds_angstrom": {"H275": 1.595, "O118": 1.969, "O215": 1.987, "O259": 1.99}, "bond_angles_degrees": [97.0, 98.6, 100.6, 113.8, 115.5, 124.0]}, {"atom": "Zn53", "bonds_angstrom": {"H274": 1.592, "O143": 1.963, "O78": 2.028, "O119": 2.075}, "bond_angles_degrees": [92.9, 104.7, 108.5, 109.3, 109.7, 128.4]}, {"atom": "Zn61", "bonds_angstrom": {"H275": 1.668, "O122": 1.979, "O239": 2.008, "O245": 2.01}, "bond_angles_degrees": [91.2, 100.5, 109.8, 113.6, 117.1, 122.6]}, {"atom": "Zn28", "bonds_angstrom": {"H274": 1.658, "O122": 1.909, "O103": 1.941, "O219": 2.048}, "bond_angles_degrees": [87.1, 99.1, 107.2, 111.0, 111.5, 136.6]}]}, "near_atoms_in_r²SCAN_angstrom": {"start": {"H275": [-0.14, -0.19, -0.91], "H274": [0.16, -0.16, -1.61], "O228": [-0.51, -0.37, 1.96], "Zn61": [-0.07, 2.17, -0.97], "O245": [-1.77, 1.51, -0.17], "Zn52": [2.18, -1.09, -1.03], "O215": [1.35, -2.07, 0.38], "O255": [-2.11, -1.59, 0.19], "Al146": [-2.81, 0.06, 0.01], "O239": [1.56, 2.4, 0.08], "Zn34": [-0.56, -2.82, 0.05], "Al166": [2.74, 1.35, 0.98], "O118": [3.25, 0.28, -0.35], "Zn53": [-1.8, -1.11, -3.07], "Al163": [-2.0, 2.9, 0.91], "O259": [1.7, -2.01, -2.65], "O78": [-3.21, -0.28, -1.97], "O122": [-0.14, 2.69, -2.78], "O143": [-1.18, -2.81, -2.48], "O116": [-0.6, 3.96, 0.27], "Zn28": [0.74, 1.54, -3.92], "Al180": [0.96, 3.82, 1.25], "O219": [2.63, 1.1, -3.65], "Zn45": [4.08, 0.98, -2.36], "O77": [3.52, -3.36, -1.11], "O91": [-2.43, 1.57, -4.12], "Ga3": [3.52, -2.35, -3.05], "O102": [4.64, -1.09, -2.18], "O119": [-1.81, -0.95, -5.01], "Zn31": [-4.58, -1.65, -2.73], "O103": [0.71, 0.69, -5.58], "Zn64": [2.41, -0.44, -5.29], "Zn23": [0.81, 4.31, -3.99], "Zn51": [-0.22, -0.96, -6.11], "O138": [1.88, 3.59, -5.56]}, "top, those over 0.1 Å from the start": {"H275": [0.0, 0.0, 0.0], "H274": [0.16, -0.03, -0.76], "Zn52": [1.99, -0.95, -1.09], "Zn53": [-1.63, -0.99, -3.06], "Zn28": [0.66, 1.34, -3.8]}, "end, those over 0.1 Å from the start": {"H275": [0.3, 0.12, -1.01], "H274": [-0.1, -0.25, -3.22], "Zn61": [0.03, 1.77, -1.0], "Zn52": [1.65, -0.72, -1.11], "Zn53": [-1.51, -0.96, -3.06], "O78": [-3.15, -0.29, -2.08], "O143": [-1.22, -2.85, -2.62], "Zn28": [0.54, 1.18, -3.76], "O91": [-2.55, 1.69, -4.25], "Ga3": [3.53, -2.33, -2.92], "O102": [4.74, -1.09, -2.21], "O119": [-1.87, -0.94, -5.11], "Zn31": [-4.47, -1.66, -2.72], "Zn23": [0.81, 4.17, -3.94]}}, "other_routes_in_r²SCAN": ["Its top lies 0.23 eV under the given one's, and in it O228–H274 also breaks and H274–H275 doesn't change as named."], "run_times": ["r²SCAN relaxation in our DFT code (273 atoms): 41 s on 16 vCPUs (AMD EPYC).", "r²SCAN single point with a search for lower states in our DFT code, 5 runs (272 to 274 atoms): 156 to 379 s each on 16 vCPUs (AMD EPYC).", "sketches of the reaction's routes from a model of springs: 5 s on 2 vCPUs (AMD EPYC).", "searches for saddles and their ends with a learned potential, and not DFT (274 atoms): 28 s on one shared H100.", "r²SCAN single point in our DFT code, 2 runs (274 atoms): 58 to 60 s each on 16 vCPUs (AMD EPYC, Intel Xeon).", "r²SCAN relaxation of a reaction's end in our DFT code, 5 runs (272 to 274 atoms): 126 to 287 s each on 16 vCPUs (AMD EPYC).", "search of the reaction's routes with the learned potential PET-MAD (274 atoms): 1,098 s on 16 vCPUs (AMD EPYC).", "r²SCAN elastic band in our DFT code, 2 runs (274 atoms): 1,307 to 1,664 s each on 16 vCPUs (AMD EPYC).", "r²SCAN relaxation of a reaction's end in our DFT code, 2 runs (274 atoms): 15 to 22 s each on one H100.", "HSE06 single point with a search for lower states in our DFT code, 5 runs (272 to 274 atoms): 36 to 64 s each on one H200.", "HISS single point with a search for lower states in our DFT code, 3 runs (272 to 274 atoms): 56 to 61 s each on one H100.", "HISS single point with a search for lower states in our DFT code, 2 runs (273 to 274 atoms): 55 to 78 s each on one H200.", "RPBE single point with a search for lower states in our DFT code, 5 runs (272 to 274 atoms): 134 to 273 s each on 16 vCPUs (AMD EPYC).", "r²SCAN+rVV10 single point with a search for lower states in our DFT code, 5 runs (272 to 274 atoms): 180 to 356 s each on 16 vCPUs (AMD EPYC).", "r²SCAN displacements of hydrogen in our DFT code, 3 runs (274 atoms): 439 to 449 s each on 16 vCPUs (AMD EPYC)."]}